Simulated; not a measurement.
{"formula": "Sr2MgAu2", "space_group": "P4/mbm", "property": "Mössbauer parameters", "of": {"nucleus": "197Au"}, "method": {"name": "r²SCAN", "program": "dft", "known_error": "Those of linear gold(I) were 11 to 38% too small, and those of square-planar gold(III) up to 1.9 mm/s off, most of all where the measured one is near zero."}, "notes": ["Spin–orbit coupling is left out, which can move the gradients at and beside Au. In our tests it moved some heavy elements' by next to nothing, and Bi's in Bi₂Se₃ by over half.", "The line was fitted to shifts from −1.47 to +2.45 mm/s, so one outside that range may be further off."], "structure": {"cell": {"a": 7.999, "c": 4.393}, "sites": [["Sr", "4g", 0.17, 0.67, 0], ["Mg", "2b", 0, 0, 0.5], ["Au", "4h", 0.3679, 0.8679, 0.5]], "relaxed_in": "r²SCAN", "starting_structure": "a calculated one from the Alexandria database"}, "values": {"sites": {"Au": {"isomer_shift_mm_per_s": null, "quadrupole_splitting_mm_per_s": 1.8, "Vzz_1e21_V_per_m2": 16.3, "asymmetry": 0.51, "Vzz_axis": "along c"}}}, "ground_state": {"method": "r²SCAN", "program": "dft", "energy_above_hull_meV_per_atom": 49, "magnetic_order": "none"}, "notes_on_the_results": {"notes": ["The parameters are for atoms at rest. Velocities are for the γ ray of 77.3 keV. The splitting has the sign of eQVzz, for the ground level's tabulated quadrupole moment Q of +547 mb (Stone, IAEA, INDC(NDS)-0833, 2021).", "At Au the isomer shift comes out as +6.88 mm/s.", "By Löwdin's projections in the DFT code, Au's d orbitals hold 9.73 electrons, and dxy + dx²−y² − (dxz + dyz)/2 − dz² is +0.02, with z along the axis of Vzz. These counts move charge from anions to cations, so they compare only between sites with like neighbours, and to about 0.03 electron. A positive imbalance makes Vzz more positive, but uneven p orbitals, which aren't counted, often outweigh it.", "The isomer shift is against a source in Pt, from the density at the nucleus by a straight line that is fitted to the measured shifts of 12 sites. It misses those by nearly a fifth of their range, so the shift isn't given as a value.", "The remaining notes are on the crystal's structure and ground state.", "Another structure of this formula, one from Alexandria in space group C2/m, lies 26 meV per atom below the crystal."]}, "run_times": {"this_property": ["r²SCAN single point with electric field gradients (10 atoms, 1,408 k-points): 40 s on 4 vCPUs (AMD EPYC).", "r²SCAN single point with electric field gradients on a coarser k-mesh as a check (10 atoms, 648 k-points): 70 s on 4 vCPUs (Intel Xeon).", "r²SCAN single point (10 atoms, 350 k-points): 46 s on 4 vCPUs (Intel Xeon).", "Together these used 10 vCPU-minutes."]}}